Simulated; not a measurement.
{"formula": "ScMg2Au4Al", "space_group": "R-3m", "property": "plasma frequency and Fermi velocity", "method": {"name": "r²SCAN", "program": "The DFT code and BoltzTraP2 26.3.1", "known_error": "In our tests on 28 metals, its plasma frequencies missed the measured ones by 13% in the median and were mostly too high, most of all in the magnets Fe and FeSn, at 1.7 and 2.6 times the measured."}, "notes": ["BoltzTraP2 interpolated the bands from 1030 irreducible k-points. The sums over the Fermi surface are at 300 K, without spin–orbit coupling. The plasma frequency is Drude's, unscreened. All electrons are taken to have one mean free path λ, which isn't calculated. Correlations that make electrons heavier are left out."], "structure": {"cell": {"a": 4.599, "c": 23}, "sites": [["Sc", "3a", 0, 0, 0], ["Mg", "6c", 0, 0, 0.2494], ["Au", "6c", 0, 0, 0.1263], ["Au", "6c", 0, 0, 0.3818], ["Al", "3b", 0, 0, 0.5]], "relaxed_in": "r²SCAN", "starting_structure": "a calculated one from the Alexandria database"}, "values": {"plasma_frequency_eV": 5.83, "rms_fermi_velocity_1e5_m_per_s": 7.75, "resistivity_times_mean_free_path_1e-16_ohm_m2": 12.0, "lowest_plasma_frequency_eV": 5.58, "highest_plasma_frequency_eV": 6.3, "resistivity_times_mean_free_path_along_best_axis_1e-16_ohm_m2": 11.0, "resistivity_times_mean_free_path_along_worst_axis_1e-16_ohm_m2": 12.6}, "ground_state": {"method": "r²SCAN", "program": "dft", "energy_above_hull_meV_per_atom": 68, "magnetic_order": "none"}, "notes_on_the_results": {"notes": ["The plasma frequency is 5.58 eV in the ab plane and 6.30 along c, with a root mean square of 5.83. On their own k-mesh, these sums have 0.38 states per eV and atom at the Fermi level.", "The resistivity times λ is 12.6 × 10⁻¹⁶ Ω m² in the ab plane and 11.0 along c, with a harmonic mean of 12.0."]}, "run_times": {"this_property": ["r²SCAN single point with band energies, 2 runs (8 atoms, 392 k-points): 11 s (bands at 58 k-points) and 13 s (bands at 144 k-points) on 4 vCPUs (AMD EPYC).", "r²SCAN single point with band energies, 5 runs (8 atoms, 392 k-points): from 12 s (bands at 320 k-points) to 17 s (bands at 1,030 k-points) on 16 vCPUs (AMD EPYC), summing to 72 s.", "BoltzTraP2, band interpolation and Boltzmann transport, 4 runs (8 atoms, 6 bands): from 17 s (58 irreducible k-points) to 25 s (1,030 irreducible k-points) on 4 vCPUs (AMD EPYC), summing to 85 s.", "Together these used 26 vCPU-minutes."]}}